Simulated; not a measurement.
{"formula": "Rb2KInF6", "space_group": "I4/m", "property": "Seebeck coefficient against doping and temperature", "of": {"carriers": "electrons"}, "method": {"name": "Boltzmann equation at a constant relaxation time, on r²SCAN's bands with spin–orbit coupling", "program": "The DFT code and BoltzTraP2 26.3.1", "known_error": "In our only tests with gaps over 1 eV in r²SCAN, on three oxides and TiCoSb, whose gaps reach 2.2 eV, it fell short of all 14 measured coefficients, typically by a third."}, "notes": ["BoltzTraP2 interpolated the bands from 82 k-points that symmetry leaves distinct, and misses further points near the edges by about 2 meV.", "Each mass is that of one parabolic band with as many electrons and the same conductivity or Seebeck coefficient.", "The values without an axis are for grains of all orientations side by side.", "While one sign of carrier conducts, the coefficient depends on how the relaxation time changes with energy, and not on its length. The second set of values has scattering in proportion to the density of states, which in doped crystals missed measurements by more, nearly always falling short, and sometimes had the wrong sign.", "The highest power factor is sought among the dopings of 10¹⁷ to 10²¹ per cm³ that give the coefficient the carriers' own sign, and leave the Fermi level within 0.5 eV of the gap.", "Doping only moves the Fermi level in the static crystal's bands, which is crude at 10²¹ per cm³. Phonon drag and polarons are left out, and whether the crystal can be so doped or so heated isn't calculated.", "The remaining notes are on the crystal's structure and ground state.", "The gap of a halide in r²SCAN is typically 25 to 35% too narrow, by our tests."], "caution": "Some of these results are doubtful; see the notes after them.", "structure": {"cell": {"a": 6.35, "c": 9.264}, "sites": [["Rb", "4d", 0, 0.5, 0.25], ["K", "2a", 0, 0, 0], ["In", "2b", 0, 0, 0.5], ["F", "4e", 0, 0, 0.2748], ["F", "8h", 0.2148, 0.3396, 0]], "relaxed_in": "r²SCAN", "starting_structure": "a measured one from the Crystallography Open Database"}, "values": {"net_doping_per_cm3": [1e+18, 1e+19, 1e+20, 1e+21], "seebeck_coefficient_microvolt_per_K": {"300 K": [-421, -229, -77, null], "600 K": [-511, -315, -137, null], "900 K": [-565, -368, -181, null]}, "seebeck_coefficient_with_scattering_by_density_of_states_microvolt_per_K": {"300 K": [-372, -185, -51, null], "600 K": [-462, -268, -99, null], "900 K": [-514, -318, -136, null]}, "seebeck_coefficient_by_axis_microvolt_per_K": {"a": {"300 K": [-421, -229, -77, null], "600 K": [-511, -315, -137, null], "900 K": [-565, -368, -181, null]}, "c": {"300 K": [-421, -229, -77, null], "600 K": [-511, -315, -137, null], "900 K": [-564, -367, -181, null]}}, "conductivity_over_relaxation_time_1e18_per_ohm_m_s": {"300 K": [0.049, 0.48, 4.7, null], "600 K": [0.047, 0.47, 4.6, null], "900 K": [0.046, 0.46, 4.5, null]}, "conductivity_over_relaxation_time_by_axis_1e18_per_ohm_m_s": {"a": {"300 K": [0.049, 0.49, 4.7, null], "600 K": [0.048, 0.47, 4.6, null], "900 K": [0.046, 0.46, 4.5, null]}, "c": {"300 K": [0.048, 0.48, 4.6, null], "600 K": [0.047, 0.47, 4.5, null], "900 K": [0.045, 0.45, 4.4, null]}}, "fermi_level_above_the_conduction_band_bottom_eV": {"300 K": [-0.06, 0.01, 0.13, null], "600 K": [-0.18, -0.05, 0.11, null], "900 K": [-0.32, -0.13, 0.08, null]}, "conductivity_mass_in_electron_masses": {"300 K": [0.58, 0.58, 0.6, null], "600 K": [0.6, 0.6, 0.61, null], "900 K": [0.61, 0.61, 0.63, null]}, "seebeck_mass_in_electron_masses": {"300 K": [0.57, 0.57, 0.58, null], "600 K": [0.57, 0.57, 0.58, null], "900 K": [0.58, 0.58, 0.58, null]}, "highest_power_factor_over_relaxation_time_1e10_W_per_m_K2_s": {"300 K": 3.1, "600 K": 8.7, "900 K": 15}, "doping_at_that_power_factor_per_cm3": {"300 K": 4e+19, "600 K": 1e+20, "900 K": 2e+20}, "seebeck_coefficient_at_that_power_factor_microvolt_per_K": {"300 K": -131, "600 K": -135, "900 K": -138}, "gap_of_these_bands_eV": 6.36}, "ground_state": {"method": "r²SCAN", "program": "dft", "energy_above_hull_meV_per_atom": 0, "magnetic_order": "none"}, "notes_on_the_results": {"notes": ["The bands have a gap of 6.36 eV, against a gap of 6.36 eV without spin–orbit coupling.", "Within 0.3 eV of their bottom, the conduction bands have minima at Γ (one valley).", "A null Seebeck coefficient at one doping is where the Fermi level would lie over 0.5 eV beyond the gap, which wasn't calculated."]}, "run_times": {"this_property": ["r²SCAN+SOC single point with band energies, 3 runs (10 atoms, 4×4×4 k-mesh): from 10 s (bands at 15 k-points) to 22 s (bands at 71 k-points) on 16 vCPUs (Intel Xeon), summing to 43 s.", "BoltzTraP2, band interpolation and Boltzmann transport (10 atoms, 15 bands, 82 irreducible k-points): 6 s on 4 vCPUs (AMD EPYC).", "BoltzTraP2, band interpolation and search for valleys (10 atoms, 15 bands, 82 irreducible k-points): 3 s on 4 vCPUs (AMD EPYC).", "Together these used 12 vCPU-minutes."]}}